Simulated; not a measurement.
{"formula": "NaHgScBr6", "space_group": "P-31c", "property": "electric field gradients and quadrupole couplings", "method": {"name": "r²SCAN+rVV10", "program": "dft", "known_error": "These runs use's own PAW data, which differ from the ground state's."}, "notes": ["The gradients are for atoms at rest. Vzz is the tensor's principal value of largest size. A coupling is the size of eQVzz/h, for the isotope's tabulated quadrupole moment Q (Stone, IAEA, INDC(NDS)-0833, 2021).", "Spin–orbit coupling is left out, which can move the gradients at and beside Hg. In our tests it moved some heavy elements' by next to nothing, and Bi's in Bi₂Se₃ by over half.", "We haven't compared a gradient at Hg with measurement, so the known error doesn't cover it.", "The remaining notes are on the crystal's structure and ground state.", "The gap of a halide in r²SCAN+rVV10 is typically 25 to 35% too narrow, by our tests."], "structure": {"cell": {"a": 6.927, "c": 12.795}, "sites": [["Na", "2b", 0, 0, 0], ["Hg", "2c", "1/3", "2/3", 0.25], ["Sc", "2d", "2/3", "1/3", 0.25], ["Br", "12i", 0.0175, 0.362, 0.6284]], "relaxed_in": "r²SCAN+rVV10", "starting_structure": "a calculated one from the Alexandria database"}, "values": {"sites": {"Na": {"Vzz_1e21_V_per_m2": -0.058, "asymmetry": 0.0, "isotope": "23Na", "quadrupole_coupling_size_MHz": 0.147, "highest_NQR_line_MHz": 0.073}, "Hg": {"Vzz_1e21_V_per_m2": 1.62, "asymmetry": 0.0, "Vzz_axis": "along c", "isotope": "201Hg", "quadrupole_coupling_size_MHz": 15.2, "highest_NQR_line_MHz": 7.59}, "Sc": {"Vzz_1e21_V_per_m2": -0.23, "asymmetry": 0.0, "isotope": "45Sc", "quadrupole_coupling_size_MHz": 1.24, "highest_NQR_line_MHz": 0.265}, "Br": {"Vzz_1e21_V_per_m2": -17.8, "asymmetry": 0.38, "isotope": "79Br", "quadrupole_coupling_size_MHz": 133, "highest_NQR_line_MHz": 68.0}}}, "ground_state": {"method": "r²SCAN+rVV10", "program": "dft", "energy_above_hull_meV_per_atom": 34, "magnetic_order": "none"}, "run_times": {"this_property": ["r²SCAN+rVV10 single point with electric field gradients (18 atoms, 75 k-points): 22 s on 4 vCPUs (Intel Xeon)."]}}